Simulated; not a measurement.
{"formula": "Pb5(PO4)3Cl", "space_group": "P6_3/m", "property": "the electronic and static permittivities, Born charges and optical vibrations at Γ", "method": {"name": "the dielectric response, starting from the crystal as relaxed in B3LYP", "program": "our DFT code", "run_in": "B3LYP", "by_quantity": ["birefringence: B3LYP, of the electrons alone, at long wavelengths; in size", "refractive index: B3LYP, of the electrons alone, at long wavelengths"], "in_general": "Perturbation theory gives the electronic permittivity and, except in most magnets, the Born charges. Where it can't take the ground state's functional, another stands in. Harmonic vibrations give the ions' part. Against measurements, r²SCAN's electronic permittivity was typically 5% off (HSE06's 2%), at worst 31% high or 66% low, and the top frequency 3%. Across 120 crystals, r²SCAN's static permittivity was typically 4% off below 20, and 21% above. Our DFT code gives the electrons' response and force constants. A repeat uses VASP. Our own scripts take slopes where runs give only forces or Berry phases, impose symmetry and sum rules, find the modes, and apply Gonze and Lee's formulas.", "caveats": ["Our DFT code calculated the response to a field and the vibrations at Γ by perturbation theory in B3LYP, for the relaxed crystal. The force constants come from a coarser k-mesh than usual, and are corrected by the change that r²SCAN shows between the two. The field's k-mesh was a little too coarse. So the response is corrected by two thirds of the change that r²SCAN shows from that mesh to a converged one, since HSE06's electronic permittivity changed by about that share in our tests.", "Those differ slightly, which adds to the error of any difference between the runs, and can by itself fail a check."]}, "caution": "Some of these results are doubtful; see the notes after them.", "values": {"electronic_permittivity": 3.78, "static_permittivity": null, "refractive_index": 1.943, "birefringence": 0.005, "lowest_optical_vibration_at_Γ_in_cm⁻¹": -49, "highest_vibration_at_Γ_without_the_longitudinal_shift_in_cm⁻¹": 1087, "highest_vibration_at_Γ_with_the_longitudinal_shift_in_cm⁻¹": 1087}, "structure": {"cell": {"a": 10.262, "c": 7.389}, "sites": [["Pb", "4f", "1/3", "2/3", 0.0074], ["Pb", "6h", 0.265, 0.0239, 0.25], ["P", "6h", 0.4138, 0.3814, 0.25], ["O", "6h", 0.1375, 0.6455, 0.25], ["O", "6h", 0.531, 0.1213, 0.25], ["O", "12i", 0.0853, 0.3627, 0.5819], ["Cl", "2b", 0, 0, 0]], "relaxed_in": "B3LYP", "starting_structure": "a measured one from the Crystallography Open Database"}, "notes_on_the_results": {"notes": ["Our DFT code calculated the response to a field and the vibrations at Γ by perturbation theory in B3LYP, for the relaxed crystal. The force constants come from a coarser k-mesh than usual, and are corrected by the change that r²SCAN shows between the two. The field's k-mesh was a little too coarse. So the response is corrected by two thirds of the change that r²SCAN shows from that mesh to a converged one, since HSE06's electronic permittivity changed by about that share in our tests. Uncorrected, its mean is 3.76.", "Electronic permittivity ε∞, with the ions held: 3.78 in the plane of a and b and 3.76 along c, with a mean of 3.78. Well below the gap and above the vibrations, the mean gives a refractive index of 1.943, and the birefringence is 0.005, with the lower index for a field along c.", "Born charges in e, as means over directions, with their range over an element's sites: Pb +3.33 to +3.39, P +3.71, O −2.32 to −2.13, Cl −1.77.", "The static permittivity is too unsure to count as a result. A vibration at Γ is imaginary, at 49i cm⁻¹, so in B3LYP the crystal would distort, unless zero-point motion or heat holds it. The ions' response holds only at a minimum. Moving the atoms along the vibration at 49i cm⁻¹ would lower the space group to P6_3. From the electrons and the real vibrations alone, the static permittivity would be 25.1 in the plane of a and b and 35.8 along c, with a mean of 28.7.", "Optical vibrations at Γ, without the longitudinal shift, run from 49i to 1087 cm⁻¹, and number 123. Other imaginary ones lie at 28i cm⁻¹. The lowest one's kinetic energy is 47% Pb, 39% O and 13% P, and the highest one's 55% O and 45% P. With the field that a long polar wave brings, the polar vibrations reach 1081 cm⁻¹ at most, so the highest frequency is still the 1087 of one that isn't polar.", "By site, the lowest vibration's kinetic energy is 41% Pb2, 35% O3 and 13% P."], "on_the_method": {"caveats": ["The static permittivity is too unsure to count as a result. A vibration at Γ is imaginary, at 49i cm⁻¹, so in B3LYP the crystal would distort, unless zero-point motion or heat holds it.", "Other imaginary ones lie at 28i cm⁻¹."]}}, "run_times": {"this_calculation": ["Our DFT code, B3LYP DFPT Γ-point phonons with their ground state (42 atoms, 12 k-points): 40 min on 32 vCPUs (AMD EPYC).", "Our DFT code, r²SCAN DFPT Γ-point phonons with their ground state, 2 runs (42 atoms): 3.0 min (12 k-points) and 4.2 min (3×3×3 k-mesh) on 16 vCPUs (Intel Xeon).", "Our DFT code, B3LYP single point (42 atoms, 2×2×2 k-mesh): 27 s on 16 vCPUs (AMD EPYC).", "Our DFT code, B3LYP DFPT permittivity and Born charges with their ground state (42 atoms, 2×2×2 k-mesh): 12 min on 32 vCPUs (Intel Xeon).", "Our DFT code, r²SCAN DFPT permittivity and Born charges with their ground state (42 atoms, 2×2×2 k-mesh): 3.8 min on 16 vCPUs (Intel Xeon).", "Our DFT code, r²SCAN DFPT permittivity and Born charges with their ground state (42 atoms, 3×3×3 k-mesh, further k-points of its own for the field's response): 35 s on 16 vCPUs (AMD EPYC).", "Together these used 31 vCPU-hours."]}}